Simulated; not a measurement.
{"formula": "Ba3AuBi3", "space_group": "Imm2", "property": "optical response and colour of a metal", "method": {"name": "r²SCAN+rVV10", "program": "dft", "known_error": "In our tests on 21 metals, its reflectance near 633 nm missed the measured one by 4 percentage points in the median, but by 19 to 28 in copper, TiN and AuAl₂, and in an earlier test by 38 in VN."}, "notes": ["The spectrum is that of independent particles, without local fields or spin–orbit coupling. The free electrons' damping isn't calculated, but taken as 0.1 eV. The transitions between bands are smeared by 0.1 eV, and their lifetimes, which would smooth peaks and dips, are left out.", "A reflectance is a flat surface's at normal incidence, and the colour is that of its mirror reflection in daylight. They and ε are means over polarisations. The film is free-standing and has that mean ε, and the sunlight is AM1.5G. The sphere is far smaller than the wavelength, and a value for a range is a mean over photon energy."], "caution": "Some of these results are doubtful; see the notes after them.", "structure": {"cell": {"a": 4.981, "b": 5.03, "c": 21.234}, "sites": [["Ba", "2a", 0, 0, 0], ["Ba", "2a", 0, 0, 0.3581], ["Ba", "2b", 0, 0.5, 0.1732], ["Au", "2b", 0, 0.5, 0.6088], ["Bi", "2a", 0, 0, 0.5336], ["Bi", "2a", 0, 0, 0.8342], ["Bi", "2b", 0, 0.5, 0.7391]], "relaxed_in": "r²SCAN+rVV10", "starting_structure": "a calculated one from the Alexandria database"}, "values": {"unscreened_plasma_energy_of_free_electrons_eV": null, "polarisation_of_plasmon_and_onset": "none, as they are those of the mean ε", "lowest_plasmon_eV": null, "interband_onset_eV": null, "reflectance_percent": {"450 nm": 42, "550 nm": 42, "633 nm": 45, "650 nm": 46}, "permittivity_at_633_nm": {"ε1": 5.4, "ε2": 16}, "interband_ε2": {"0.5 eV": 19, "0.75 eV": 13, "1 eV": 14, "1.25 eV": 9.7, "1.5 eV": 12, "2 eV": 16, "3 eV": 10, "5 eV": 6.2}, "colour_CIELAB": {"L*": 72, "a*": 2, "b*": 1, "C*": 2}, "sunlight_absorbed_by_an_opaque_piece_percent": 58, "daylight_through_a_10_nm_film_percent": 33, "width_of_hyperbolic_range_eV": 0.0, "absorption_of_a_small_sphere_in_water_um2_per_um3": {"400 to 700 nm": 15, "700 to 1350 nm": 4.0}, "mean_interband_ε2_from_800_to_2500_nm": 13}, "ground_state": {"method": "r²SCAN+rVV10", "program": "dft", "energy_above_hull_meV_per_atom": 114, "magnetic_order": "none"}, "notes_on_the_results": {"notes": ["In this method it is a semimetal, whose few free carriers depend on how the Fermi level is smeared. Their plasma energy comes out about 0.9 eV (0.9 along a, 1.2 along b and 0.5 along c), which is too rough to count as a value, and the plasmon gets none either.", "Up to 8 eV, the mean ε₂ of the transitions between bands has a local peak of 18 at 1.8 eV. It is already over 1 at 0.3 eV, the lowest energy that is looked at, so no onset is given.", "At 633 nm, by axis, ε is 9.3 + 5.9i along a, 0.77 + 21i along b and 6.1 + 22i along c. Depending on the polarisation, it reflects 31% along a, 54% along b and 52% along c, a contrast of 23 points.", "The absorption of a small sphere of it in water has no strong, clear peak between 0.5 and 5 eV, but rises to 80 μm² per μm³ by 5 eV. The sphere's plasmon needs ε₁ near −3.5 and a small ε₂.", "From 3.18 eV to 4.67 eV, ε₁ is negative for one polarisation and positive for another, and that is the widest of several such stretches. But to count as hyperbolic it has to be larger in size than ε₂ in both, and no such range is 0.05 eV wide. Within that stretch it comes nearest at 3.52 eV, where ε is 4.8 + 9.7i along a, 0.60 + 9.0i along b and −3.6 + 9.0i along c.", "The remaining notes are on the crystal's structure and ground state.", "Spin–orbit coupling takes the ground state's density of states at the Fermi level from 0.13 to 0.32 per eV per atom."]}, "run_times": {"this_property": ["r²SCAN+rVV10 single point with independent-particle optics (7 atoms, 243 k-points, 133 bands, k·p interpolation between the k-points): 3.7 min on 4 vCPUs (Intel Xeon)."]}}